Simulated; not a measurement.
{"material": "amorphous B₀.₇Sr₀.₃O₁.₃₅ on GaN", "family": "amorphous insulators on GaN and silicon carbide", "design": {"channel": "GaN", "host": "B", "guest": "Sr", "share": 0.3, "nitrogen": 0}, "what": "one cell of amorphous B₀.₇Sr₀.₃O₁.₃₅", "formula": "Sr16B36O70", "method": "Quenched from the melt with the learned potential PET-MAD, which also gave the vibrations, and relaxed with its cell in r²SCAN (our DFT code). The gap with vibrations is from one snapshot, so its difference from the gap at rest is noisy. A gap is at Γ. It passes over one filled level for every 20 anions, and up to as many empty ones that are spread over fewer than ten atoms. The optical permittivity is from r²SCAN in VASP.", "check_against_measurements": {"summary": "Barriers for holes were compared with 18 photoemission values from three groups, mostly of simple oxides on GaN. A change of insulator within one group's values was 0.63 eV off, against 1.03 eV for predicting no change, but among the metal oxides alone it was hardly better than predicting no change. Barriers for electrons failed the same check (1.6 eV off, no better than no change), and oxynitrides, the interface's own dipole and the other properties are unchecked.", "properties": {"barrier for holes": {"bar": "missed, with an error in a change of 0.63 eV, where 0.5 was allowed and predicting no change gives 1.03", "least_change_taken_as_resolved": "0.65 eV"}}, "failed": {"barrier for electrons": "an error in a change of 1.63 eV, against a bar of 0.50 and 1.60 for predicting no change"}}, "known_limit": "Against 12 measured cases on GaN and SiC, ten of this method's conduction edges were within about 0.8 eV, as often high as low. MgO's was about 3 eV too low, and that of an oxide of Al and Ti 1.5 eV too high. So a change in the barrier for electrons between insulators was no better than predicting none.", "caveats": ["By our own rule, a cell is partly crystallised if its cations' strongest Bragg peak is over half a perfect crystal's. Glassy ones have 0.15 to 0.4 of it, and some lie between.", "The hybrid's gaps of these glasses can miss those of real films by about 2 eV either way. Silica's is 9.9 eV against a measured 8.9 (Afanas'ev and Stesmans, 2000), and MgO's barriers on GaN are 2.3 eV for holes and 0.1 for electrons, against a measured 1.2 and 2.8 (Supardan and colleagues, 2019)."], "quench_ps": 14.4, "partly_crystallised": false, "density_g_cm3": 2.683, "optical_permittivity_zz": 2.309, "gap_ev": {"r2scan": 4.66, "hse06": 5.733, "dielectric_dependent_pbe0": 8.21, "dielectric_dependent_pbe0_with_vibrations": 7.761}, "cations": {"B": {"anions_around": 2.75, "median_bond_angstrom": 1.362}, "Sr": {"anions_around": 6.812, "median_bond_angstrom": 2.585}}, "largest_force_left_ev_angstrom": 0.359, "structure_from_learned_potential": {"lattice_angstrom": [[12.682, 0.0, 0.0], [0.0, 12.682, 0.0], [0.0, 0.0, 12.682]], "sites_fractional": [["Sr", 0.3416, 0.2675, 0.049], ["O", 0.8462, 0.1312, 0.5633], ["O", 0.2348, 0.417, 0.0972], ["O", 0.5409, 0.5872, 0.4932], ["O", 0.7145, 0.8949, 0.7702], ["O", 0.3364, 0.1936, 0.2284], ["O", 0.5655, 0.1547, 0.5743], ["B", 0.7766, 0.0569, 0.941], ["O", 0.9132, 0.5337, 0.1202], ["Sr", 0.0022, 0.836, 0.5865], ["O", 0.6466, 0.2259, 0.3514], ["O", 0.7929, 0.7965, 0.6315], ["O", 0.7761, 0.4524, 0.3978], ["O", 0.8753, 0.9622, 0.4824], ["B", 0.8575, 0.8289, 0.2344], ["O", 0.4263, 0.3262, 0.4834], ["B", 0.2847, 0.9295, 0.208], ["B", 0.9654, 0.3141, 0.9175], ["Sr", 0.005, 0.6942, 0.0662], ["Sr", 0.856, 0.5941, 0.641], ["O", 0.8845, 0.3026, 0.8415], ["B", 0.7772, 0.5593, 0.394], ["Sr", 0.5078, 0.1199, 0.263], ["B", 0.3945, 0.7458, 0.9042], ["B", 0.1987, 0.5074, 0.1025], ["Sr", 0.6997, 0.8813, 0.4338], ["B", 0.4097, 0.0385, 0.9388], ["O", 0.9201, 0.4133, 0.2774], ["O", 0.8096, 0.1535, 0.287], ["B", 0.1673, 0.669, 0.385], ["B", 0.1856, 0.2615, 0.814], ["B", 0.9791, 0.0255, 0.918], ["O", 0.4778, 0.3671, 0.9286], ["O", 0.4282, 0.4604, 0.7609], ["Sr", 0.1794, 0.9181, 0.9273], ["Sr", 0.5894, 0.7599, 0.7015], ["B", 0.6743, 0.9976, 0.778], ["O", 0.0039, 0.414, 0.9364], ["O", 0.0356, 0.5254, 0.5368], ["O", 0.1584, 0.1805, 0.0776], ["B", 0.5264, 0.1003, 0.4867], ["O", 0.1707, 0.6033, 0.1116], ["B", 0.0458, 0.1599, 0.0429], ["O", 0.2449, 0.7111, 0.3309], ["Sr", 0.6098, 0.2193, 0.9418], ["O", 0.4592, 0.1044, 0.9963], ["B", 0.112, 0.1905, 0.1763], ["O", 0.2357, 0.9007, 0.1264], ["O", 0.5714, 0.0192, 0.4383], ["O", 0.1406, 0.6868, 0.4943], ["B", 0.0233, 0.6963, 0.8325], ["B", 0.262, 0.2104, 0.3006], ["O", 0.604, 0.0272, 0.7035], ["B", 0.8661, 0.3906, 0.3722], ["B", 0.1211, 0.4783, 0.5674], ["O", 0.152, 0.2038, 0.2746], ["O", 0.1037, 0.2747, 0.7596], ["O", 0.8949, 0.317, 0.4362], ["O", 0.5932, 0.2136, 0.7493], ["B", 0.7279, 0.2205, 0.2821], ["O", 0.3594, 0.973, 0.8865], ["O", 0.8432, 0.6127, 0.3274], ["B", 0.0495, 0.6202, 0.4659], ["B", 0.5335, 0.5104, 0.1721], ["O", 0.6604, 0.593, 0.6394], ["O", 0.9922, 0.6994, 0.7314], ["O", 0.471, 0.7368, 0.8432], ["O", 0.0796, 0.0748, 0.5857], ["B", 0.4845, 0.6858, 0.509], ["B", 0.0657, 0.9359, 0.3508], ["Sr", 0.9646, 0.1475, 0.397], ["O", 0.5436, 0.2715, 0.1304], ["O", 0.6079, 0.4433, 0.1806], ["O", 0.0124, 0.5961, 0.8936], ["O", 0.9182, 0.7835, 0.3223], ["Sr", 0.9595, 0.1559, 0.7221], ["O", 0.7238, 0.6178, 0.466], ["O", 0.7205, 0.2955, 0.1956], ["B", 0.6404, 0.5956, 0.5372], ["O", 0.5432, 0.7755, 0.5141], ["B", 0.8533, 0.0253, 0.5637], ["O", 0.7686, 0.8791, 0.2606], ["O", 0.4671, 0.582, 0.1657], ["Sr", 0.3214, 0.7095, 0.1598], ["O", 0.9048, 0.8298, 0.1403], ["O", 0.0622, 0.7723, 0.8955], ["O", 0.1145, 0.8916, 0.425], ["Sr", 0.8694, 0.0295, 0.1556], ["O", 0.022, 0.9928, 0.2831], ["B", 0.452, 0.4116, 0.8433], ["O", 0.0362, 0.0151, 0.8311], ["O", 0.4322, 0.1398, 0.4436], ["B", 0.1524, 0.0107, 0.6074], ["O", 0.2795, 0.2357, 0.4041], ["B", 0.9121, 0.4787, 0.2002], ["O", 0.0851, 0.5992, 0.3587], ["O", 0.8216, 0.3692, 0.6741], ["O", 0.3189, 0.7523, 0.9689], ["O", 0.8968, 0.4847, 0.7994], ["O", 0.2126, 0.9341, 0.6266], ["O", 0.9476, 0.6747, 0.4717], ["O", 0.2033, 0.4366, 0.5957], ["O", 0.702, 0.0614, 0.8582], ["B", 0.9044, 0.6925, 0.3709], ["B", 0.3819, 0.2404, 0.448], ["B", 0.972, 0.4991, 0.8769], ["B", 0.8628, 0.383, 0.7669], ["O", 0.7483, 0.105, 0.0284], ["B", 0.5842, 0.1372, 0.6812], ["O", 0.382, 0.6763, 0.5298], ["O", 0.2665, 0.2467, 0.8696], ["Sr", 0.3905, 0.4785, 0.5771], ["O", 0.006, 0.1804, 0.1538], ["O", 0.8458, 0.9768, 0.6681], ["Sr", 0.7193, 0.276, 0.529], ["Sr", 0.3032, 0.8399, 0.47], ["B", 0.6212, 0.3281, 0.1706], ["O", 0.343, 0.9394, 0.2879], ["O", 0.9978, 0.2249, 0.9633], ["B", 0.7888, 0.8847, 0.6876], ["O", 0.8706, 0.0083, 0.918], ["O", 0.0286, 0.0488, 0.0148]]}, "structure_after_r2scan": {"lattice_angstrom": [[11.145, -0.319, -0.311], [-0.319, 13.149, 0.351], [-0.311, 0.351, 12.321]], "sites_fractional": [["Sr", 0.3414, 0.3061, 0.017], ["O", 0.8218, 0.0906, 0.5607], ["O", 0.3509, 0.4893, 0.0405], ["O", 0.5477, 0.637, 0.4502], ["O", 0.6824, 0.8618, 0.7677], ["O", 0.3359, 0.283, 0.2202], ["O", 0.5302, 0.1564, 0.5867], ["B", 0.7489, 0.0249, 0.9396], ["O", 0.9343, 0.5366, 0.1163], ["Sr", 0.0089, 0.8099, 0.5973], ["O", 0.6168, 0.1683, 0.3586], ["O", 0.7927, 0.7571, 0.6645], ["O", 0.7428, 0.4236, 0.3432], ["O", 0.8966, 0.9451, 0.4865], ["B", 0.7967, 0.8111, 0.2662], ["O", 0.4599, 0.3677, 0.503], ["B", 0.2629, 0.9053, 0.1822], ["B", 0.9494, 0.2991, 0.9231], ["Sr", 0.0549, 0.7034, 0.1288], ["Sr", 0.8552, 0.5785, 0.6505], ["O", 0.8433, 0.3028, 0.8559], ["B", 0.7653, 0.5196, 0.3763], ["Sr", 0.4314, 0.1262, 0.2575], ["B", 0.4583, 0.8063, 0.9839], ["B", 0.3139, 0.5682, 0.0775], ["Sr", 0.6676, 0.9707, 0.4112], ["B", 0.3917, 0.0713, 0.8781], ["O", 0.9276, 0.3931, 0.26], ["O", 0.7933, 0.1016, 0.3003], ["B", 0.2095, 0.6695, 0.3883], ["B", 0.1525, 0.3161, 0.7794], ["B", 0.9789, 0.0147, 0.9214], ["O", 0.5186, 0.3783, 0.8915], ["O", 0.4403, 0.5271, 0.777], ["Sr", 0.1949, 0.8849, 0.9041], ["Sr", 0.5573, 0.6976, 0.7513], ["B", 0.6406, 0.9581, 0.777], ["O", 0.0107, 0.3867, 0.9538], ["O", 0.0249, 0.5024, 0.4832], ["O", 0.1593, 0.1905, 0.0843], ["B", 0.4577, 0.1238, 0.4985], ["O", 0.2792, 0.6472, 0.1173], ["B", 0.0345, 0.1496, 0.0443], ["O", 0.3086, 0.7157, 0.3561], ["Sr", 0.6309, 0.2162, 0.9176], ["O", 0.4202, 0.1535, 0.9228], ["B", 0.0981, 0.2088, 0.176], ["O", 0.1891, 0.8696, 0.1115], ["O", 0.4515, 0.0312, 0.4598], ["O", 0.175, 0.6468, 0.499], ["B", 0.0459, 0.6638, 0.8557], ["B", 0.2539, 0.2929, 0.2918], ["O", 0.5929, 0.0062, 0.685], ["B", 0.8419, 0.3608, 0.3384], ["B", 0.1107, 0.4546, 0.5349], ["O", 0.1347, 0.2496, 0.2729], ["O", 0.047, 0.2987, 0.7391], ["O", 0.8629, 0.2924, 0.417], ["O", 0.6776, 0.1733, 0.7278], ["B", 0.713, 0.1746, 0.2958], ["O", 0.3615, 0.9888, 0.8365], ["O", 0.841, 0.5883, 0.3255], ["B", 0.0606, 0.6117, 0.4443], ["B", 0.6003, 0.4895, 0.1635], ["O", 0.6217, 0.5747, 0.6263], ["O", 0.0244, 0.6709, 0.7467], ["O", 0.4483, 0.7683, 0.8919], ["O", 0.0904, 0.0987, 0.6044], ["B", 0.5062, 0.7301, 0.4916], ["B", 0.0754, 0.9279, 0.3588], ["Sr", 0.9744, 0.1412, 0.4152], ["O", 0.5431, 0.2383, 0.1101], ["O", 0.6337, 0.405, 0.1314], ["O", 0.0546, 0.5639, 0.9127], ["O", 0.7956, 0.7546, 0.3705], ["Sr", 0.9104, 0.1443, 0.7365], ["O", 0.7231, 0.5398, 0.4751], ["O", 0.7244, 0.2625, 0.2214], ["B", 0.6281, 0.5853, 0.5196], ["O", 0.5295, 0.8164, 0.4318], ["B", 0.8565, 0.9936, 0.569], ["O", 0.7041, 0.8732, 0.2466], ["O", 0.5767, 0.5742, 0.1934], ["Sr", 0.4968, 0.7404, 0.2487], ["O", 0.8942, 0.8056, 0.2063], ["O", 0.064, 0.7411, 0.9238], ["O", 0.1165, 0.8557, 0.4185], ["Sr", 0.8644, 0.998, 0.1655], ["O", 0.0491, 0.006, 0.3008], ["B", 0.4744, 0.4508, 0.8349], ["O", 0.0512, 0.0093, 0.8406], ["O", 0.388, 0.1988, 0.4456], ["B", 0.1432, 0.0177, 0.6277], ["O", 0.2778, 0.3381, 0.3901], ["B", 0.928, 0.4677, 0.1879], ["O", 0.1038, 0.6279, 0.3339], ["O", 0.7908, 0.3878, 0.6806], ["O", 0.4614, 0.8429, 0.0762], ["O", 0.8894, 0.4785, 0.8224], ["O", 0.1884, 0.9311, 0.6398], ["O", 0.9571, 0.6703, 0.4652], ["O", 0.1965, 0.4171, 0.5866], ["O", 0.6441, 0.0012, 0.8751], ["B", 0.8663, 0.6759, 0.3843], ["B", 0.3806, 0.3063, 0.4511], ["B", 0.9867, 0.4793, 0.8985], ["B", 0.8374, 0.3874, 0.7801], ["O", 0.7419, 0.0836, 0.0215], ["B", 0.6034, 0.1124, 0.6699], ["O", 0.4424, 0.7225, 0.5824], ["O", 0.2529, 0.3317, 0.8276], ["Sr", 0.3836, 0.5241, 0.576], ["O", 0.9829, 0.1743, 0.1499], ["O", 0.8459, 0.9379, 0.6727], ["Sr", 0.6741, 0.2995, 0.5291], ["Sr", 0.3327, 0.873, 0.4825], ["B", 0.6288, 0.2952, 0.1577], ["O", 0.3344, 0.9434, 0.2538], ["O", 0.9815, 0.204, 0.9509], ["B", 0.7768, 0.8487, 0.6985], ["O", 0.8551, 0.9934, 0.9003], ["O", 0.0217, 0.0418, 0.0256]]}, "run_times": ["r²SCAN and HSE06 on the channel's crystal in our DFT code (4 atoms): 11 s on 16 vCPUs (Intel Xeon).", "melt, quench and vibrations of the glass with PET-MAD, 6 runs (122 atoms): 3,415 to 3,608 s each on 4 vCPUs (AMD EPYC).", "r²SCAN relaxation of the glass in our DFT code, 6 runs (122 atoms): 306 to 1,105 s each on 16 vCPUs (AMD EPYC, Intel Xeon).", "levels of the glass in our DFT code, once with HSE06 and twice with dielectric-dependent PBE0, 6 runs (122 atoms): 267 to 363 s each on 16 vCPUs (AMD EPYC).", "melt and quench of the insulator on the channel with PET-MAD, 10 runs (304 atoms): 1,252 to 2,907 s each on 16 vCPUs (AMD EPYC).", "r²SCAN relaxation of the stack in our DFT code, 10 runs (394 atoms): 636 to 1,874 s each on 16 vCPUs (Intel Xeon)."]}